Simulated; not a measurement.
{"series": "Wet etching of Hf(OH)₃–OHf(OH)₃, with no further water molecules", "what_changes": "the etchant", "about": "These values are gathered from the members' own records, and the series may have further members that aren't given here. A pair of members is compared in the methods that have both. The methods disagree on it if two put it in opposite orders, each by more than any stated margin, and it's otherwise too close to tell if one is within that margin. Signs are counted likewise. A percentage is null where the mean size is within the margin. Agreement between methods doesn't show that they're right.", "quantities": [{"quantity": "the free-energy barrier at 25 °C, in kJ/mol, as the largest rise from the separate reactants, their complex or an intermediate", "methods_and_checks": ["Each cluster is a free molecule, whose name gives the bond that breaks after a dash, or as atoms 1 and 2 of its SMILES, and one step's rate isn't a film's etch rate. The functionals' values are def2-TZVPD single points by PySCF 2.15.1, in SMD water unless another continuum is named, on B3LYP-D4's structures, which a learned potential proposed, and with B3LYP-D4's vibrations. Any CCSD(T) is Psi4 1.11's DLPNO, with MP2's correction to the basis limit and ωB97M-V's solvation. The separate reactants are the cluster alone, and the etchant with its waters, each at 1 mol/L but for water, which is pure. Every method's barrier is along the path whose top is the lowest found by ωB97M-V, though it may start from a minimum beside that path, and every method's highest free energy is on that same path, which needn't be the lowest by the other methods. These calculations missed their check against measurements. ωB97M-V's barriers are 13 kJ/mol (17%) off on average for molecules in water, and order 49 of 53 clearly different pairs rightly, but its differences are about as far off as the measured ones are large. Against films' etch rates it's 27 kJ/mol (30%) off for Si, Ge and their compounds, and 44 (54%) too low for metals' oxides. It orders only 24 of 35 clear pairs of films rightly, and wrongly makes nitride faster than silica in dilute HF, and Ge slower than Si in H₂O₂.", "A metal starts with at most four neighbours here, fewer than it has in many solids, and so may react far more easily than its film. Its levels include its uptake of water, which is taken to be fast, so they aren't like for like with a nonmetal's. It can take up only the case's own few waters, which it shares with any second metal, so it may still have too few.", {"for": ["OH⁻", "H₃O⁺ (hydrolysis)", "F⁻", "HF₂⁻"], "about": "The continuum alone hydrates a small ion too weakly, so with few waters the separate reactants lie too high, by tens of kJ/mol where there are none, and the levels above them are too low. The barrier can still be much higher, with so little water to carry a proton or hydrate the group that leaves."}, {"for": ["OH⁻", "H₃O⁺ (hydrolysis)"], "about": "Water's own path also runs in such a bath, so a barrier above water's doesn't mean that this etchant slows the step."}], "members": [{"member": "water", "note": "Hydrolysis.", "ωB97M-V": 52.7, "PBE0-D3(BJ)": 46.9, "r²SCAN-D4": 50.0, "LC-ωPBE-D3(BJ)": 50.8, "ωB97M-V in C-PCM": 78.2}, {"member": "OH⁻", "note": "Hydrolysis.", "ωB97M-V": 99.7, "PBE0-D3(BJ)": 88.5, "r²SCAN-D4": 89.5, "LC-ωPBE-D3(BJ)": 100.2, "ωB97M-V in C-PCM": 121.7}, {"member": "H₃O⁺ (hydrolysis)", "note": "Hydrolysis.", "ωB97M-V": 67.0, "PBE0-D3(BJ)": 59.7, "r²SCAN-D4": 62.9, "LC-ωPBE-D3(BJ)": 63.3, "ωB97M-V in C-PCM": 107.8}, {"member": "HF", "note": "Binding first.", "ωB97M-V": 68.3, "PBE0-D3(BJ)": 60.9, "r²SCAN-D4": 60.3, "LC-ωPBE-D3(BJ)": 64.1, "ωB97M-V in C-PCM": 92.7}, {"member": "F⁻", "note": "Binding first.", "ωB97M-V": 113.6, "PBE0-D3(BJ)": 100.7, "r²SCAN-D4": 98.3, "LC-ωPBE-D3(BJ)": 109.7, "ωB97M-V in C-PCM": 135.0}, {"member": "HF₂⁻", "note": "Binding first. Its record lists a doubt.", "ωB97M-V": 58.3, "PBE0-D3(BJ)": 56.6, "r²SCAN-D4": 56.0, "LC-ωPBE-D3(BJ)": 60.2, "ωB97M-V in C-PCM": 76.9}, {"member": "H₃PO₄", "note": "Binding first.", "ωB97M-V": 64.8, "PBE0-D3(BJ)": 60.2, "r²SCAN-D4": 62.8, "LC-ωPBE-D3(BJ)": 63.4, "ωB97M-V in C-PCM": 82.9}], "agreement": {"margin": 4.0, "all methods": {"on_each_member's_sign": {"agree": 7, "disagree": 0}, "on_each_pair's_order": {"agree": 14, "disagree": 0, "too_close_to_tell": 7}}, "PBE0-D3(BJ) against ωB97M-V": {"on_each_member's_sign": {"agree": 7, "disagree": 0}, "on_each_pair's_order": {"agree": 16, "disagree": 0, "too_close_to_tell": 5}, "mean_difference": -7.27, "mean_absolute_difference_as_percent_of_the_mean_size": 9.7, "mean_absolute_difference_in_changes_between_members_as_percent_of_their_mean_size": 18.0}, "r²SCAN-D4 against ωB97M-V": {"on_each_member's_sign": {"agree": 7, "disagree": 0}, "on_each_pair's_order": {"agree": 18, "disagree": 0, "too_close_to_tell": 3}, "mean_difference": -6.37, "mean_absolute_difference_as_percent_of_the_mean_size": 8.5, "mean_absolute_difference_in_changes_between_members_as_percent_of_their_mean_size": 22.7}, "LC-ωPBE-D3(BJ) against ωB97M-V": {"on_each_member's_sign": {"agree": 7, "disagree": 0}, "on_each_pair's_order": {"agree": 15, "disagree": 0, "too_close_to_tell": 6}, "mean_difference": -1.81, "mean_absolute_difference_as_percent_of_the_mean_size": 3.3, "mean_absolute_difference_in_changes_between_members_as_percent_of_their_mean_size": 10.9}, "ωB97M-V in C-PCM against ωB97M-V": {"on_each_member's_sign": {"agree": 7, "disagree": 0}, "on_each_pair's_order": {"agree": 17, "disagree": 0, "too_close_to_tell": 4}, "mean_difference": 24.4, "mean_absolute_difference_as_percent_of_the_mean_size": 32.6, "mean_absolute_difference_in_changes_between_members_as_percent_of_their_mean_size": 31.6}}}, {"quantity": "the path's highest free energy above the separate reactants at 25 °C, in kJ/mol", "methods_and_checks": ["Each cluster is a free molecule, whose name gives the bond that breaks after a dash, or as atoms 1 and 2 of its SMILES, and one step's rate isn't a film's etch rate. The functionals' values are def2-TZVPD single points by PySCF 2.15.1, in SMD water unless another continuum is named, on B3LYP-D4's structures, which a learned potential proposed, and with B3LYP-D4's vibrations. Any CCSD(T) is Psi4 1.11's DLPNO, with MP2's correction to the basis limit and ωB97M-V's solvation. The separate reactants are the cluster alone, and the etchant with its waters, each at 1 mol/L but for water, which is pure. Every method's barrier is along the path whose top is the lowest found by ωB97M-V, though it may start from a minimum beside that path, and every method's highest free energy is on that same path, which needn't be the lowest by the other methods. These calculations missed their check against measurements. ωB97M-V's barriers are 13 kJ/mol (17%) off on average for molecules in water, and order 49 of 53 clearly different pairs rightly, but its differences are about as far off as the measured ones are large. Against films' etch rates it's 27 kJ/mol (30%) off for Si, Ge and their compounds, and 44 (54%) too low for metals' oxides. It orders only 24 of 35 clear pairs of films rightly, and wrongly makes nitride faster than silica in dilute HF, and Ge slower than Si in H₂O₂.", "A metal starts with at most four neighbours here, fewer than it has in many solids, and so may react far more easily than its film. Its levels include its uptake of water, which is taken to be fast, so they aren't like for like with a nonmetal's. It can take up only the case's own few waters, which it shares with any second metal, so it may still have too few.", {"for": ["OH⁻", "H₃O⁺ (hydrolysis)", "F⁻", "HF₂⁻"], "about": "The continuum alone hydrates a small ion too weakly, so with few waters the separate reactants lie too high, by tens of kJ/mol where there are none, and the levels above them are too low. The barrier can still be much higher, with so little water to carry a proton or hydrate the group that leaves."}, {"for": ["OH⁻", "H₃O⁺ (hydrolysis)"], "about": "Water's own path also runs in such a bath, so a barrier above water's doesn't mean that this etchant slows the step."}], "members": [{"member": "water", "ωB97M-V": 34.0, "PBE0-D3(BJ)": 33.4, "r²SCAN-D4": 30.7, "LC-ωPBE-D3(BJ)": 35.2, "ωB97M-V in C-PCM": 43.1}, {"member": "OH⁻", "ωB97M-V": 2.7, "PBE0-D3(BJ)": -2.5, "r²SCAN-D4": -11.3, "LC-ωPBE-D3(BJ)": 7.7, "ωB97M-V in C-PCM": -30.2}, {"member": "H₃O⁺ (hydrolysis)", "ωB97M-V": -25.6, "PBE0-D3(BJ)": -32.0, "r²SCAN-D4": -29.0, "LC-ωPBE-D3(BJ)": -30.8, "ωB97M-V in C-PCM": -6.5}, {"member": "HF", "ωB97M-V": -9.5, "PBE0-D3(BJ)": -12.6, "r²SCAN-D4": -16.7, "LC-ωPBE-D3(BJ)": -10.7, "ωB97M-V in C-PCM": -4.1}, {"member": "F⁻", "ωB97M-V": 5.8, "PBE0-D3(BJ)": -0.5, "r²SCAN-D4": -16.2, "LC-ωPBE-D3(BJ)": 9.1, "ωB97M-V in C-PCM": 1.6}, {"member": "HF₂⁻", "ωB97M-V": 4.2, "PBE0-D3(BJ)": 5.1, "r²SCAN-D4": -5.0, "LC-ωPBE-D3(BJ)": 11.6, "ωB97M-V in C-PCM": 8.5}, {"member": "H₃PO₄", "ωB97M-V": -19.4, "PBE0-D3(BJ)": -30.6, "r²SCAN-D4": -29.2, "LC-ωPBE-D3(BJ)": -25.9, "ωB97M-V in C-PCM": -0.7}], "agreement": {"margin": 4.0, "all methods": {"on_each_member's_sign": {"agree": 3, "disagree": 3, "too_close_to_tell": 1}, "on_each_pair's_order": {"agree": 10, "disagree": 4, "too_close_to_tell": 7}}, "PBE0-D3(BJ) against ωB97M-V": {"on_each_member's_sign": {"agree": 5, "disagree": 0, "too_close_to_tell": 2}, "on_each_pair's_order": {"agree": 17, "disagree": 0, "too_close_to_tell": 4}, "mean_difference": -4.56, "mean_absolute_difference_as_percent_of_the_mean_size": 33.3, "mean_absolute_difference_in_changes_between_members_as_percent_of_their_mean_size": 21.0}, "r²SCAN-D4 against ωB97M-V": {"on_each_member's_sign": {"agree": 4, "disagree": 2, "too_close_to_tell": 1}, "on_each_pair's_order": {"agree": 16, "disagree": 0, "too_close_to_tell": 5}, "mean_difference": -9.84, "mean_absolute_difference_as_percent_of_the_mean_size": 68.1, "mean_absolute_difference_in_changes_between_members_as_percent_of_their_mean_size": 32.9}, "LC-ωPBE-D3(BJ) against ωB97M-V": {"on_each_member's_sign": {"agree": 6, "disagree": 0, "too_close_to_tell": 1}, "on_each_pair's_order": {"agree": 18, "disagree": 0, "too_close_to_tell": 3}, "mean_difference": 0.571, "mean_absolute_difference_as_percent_of_the_mean_size": 29.4, "mean_absolute_difference_in_changes_between_members_as_percent_of_their_mean_size": 27.4}, "ωB97M-V in C-PCM against ωB97M-V": {"on_each_member's_sign": {"agree": 4, "disagree": 0, "too_close_to_tell": 3}, "on_each_pair's_order": {"agree": 12, "disagree": 3, "too_close_to_tell": 6}, "mean_difference": 2.79, "mean_absolute_difference_as_percent_of_the_mean_size": 92.6, "mean_absolute_difference_in_changes_between_members_as_percent_of_their_mean_size": 85.1}}}, {"quantity": "the free energy of the whole reaction with the neutral reagent, between separate molecules with no explicit water at 25 °C, in kJ/mol", "methods_and_checks": ["Each cluster is a free molecule, whose name gives the bond that breaks after a dash, or as atoms 1 and 2 of its SMILES, and one step's rate isn't a film's etch rate. The functionals' values are def2-TZVPD single points by PySCF 2.15.1, in SMD water unless another continuum is named, on B3LYP-D4's structures, which a learned potential proposed, and with B3LYP-D4's vibrations. Any CCSD(T) is Psi4 1.11's DLPNO, with MP2's correction to the basis limit and ωB97M-V's solvation. The separate reactants are the cluster alone, and the etchant with its waters, each at 1 mol/L but for water, which is pure.", "Against eight measured equilibria, ωB97M-V's net reactions are 28 kJ/mol (109%) too favourable for the four in which HF replaces a borate's OH, and 6 (47%) off on average for the rest.", {"for": ["HF"], "about": "Against the NBS tables (Wagman et al., J. Phys. Chem. Ref. Data 11, Suppl. 2, 1982), ωB97M-V in SMD hydrates a lone HF 14 kJ/mol (43%) too weakly, and a water 4 kJ/mol (16%) too strongly, which by itself makes the side with HF too high."}], "members": [{"member": "water", "ωB97M-V": 4.7, "PBE0-D3(BJ)": 6.4, "r²SCAN-D4": 6.4, "LC-ωPBE-D3(BJ)": 4.1, "CCSD(T)": 12.6, "ωB97M-V in C-PCM": 1.8}, {"member": "HF", "ωB97M-V": -49.7, "PBE0-D3(BJ)": -47.3, "r²SCAN-D4": -50.1, "LC-ωPBE-D3(BJ)": -52.9, "CCSD(T)": -40.8, "ωB97M-V in C-PCM": -46.7}, {"member": "H₃PO₄", "ωB97M-V": -20.6, "PBE0-D3(BJ)": -20.7, "r²SCAN-D4": -17.9, "LC-ωPBE-D3(BJ)": -24.4, "CCSD(T)": -14.8, "ωB97M-V in C-PCM": -9.7}], "agreement": {"margin": 4.0, "all methods": {"on_each_member's_sign": {"agree": 2, "disagree": 0, "too_close_to_tell": 1}, "on_each_pair's_order": {"agree": 3, "disagree": 0}}, "PBE0-D3(BJ) against ωB97M-V": {"on_each_member's_sign": {"agree": 3, "disagree": 0}, "on_each_pair's_order": {"agree": 3, "disagree": 0}, "mean_difference": 1.33, "mean_absolute_difference_as_percent_of_the_mean_size": 5.6, "mean_absolute_difference_in_changes_between_members_as_percent_of_their_mean_size": 4.6}, "r²SCAN-D4 against ωB97M-V": {"on_each_member's_sign": {"agree": 3, "disagree": 0}, "on_each_pair's_order": {"agree": 3, "disagree": 0}, "mean_difference": 1.33, "mean_absolute_difference_as_percent_of_the_mean_size": 6.4, "mean_absolute_difference_in_changes_between_members_as_percent_of_their_mean_size": 5.7}, "LC-ωPBE-D3(BJ) against ωB97M-V": {"on_each_member's_sign": {"agree": 3, "disagree": 0}, "on_each_pair's_order": {"agree": 3, "disagree": 0}, "mean_difference": -2.53, "mean_absolute_difference_as_percent_of_the_mean_size": 10.1, "mean_absolute_difference_in_changes_between_members_as_percent_of_their_mean_size": 5.9}, "CCSD(T) against ωB97M-V": {"on_each_member's_sign": {"agree": 3, "disagree": 0}, "on_each_pair's_order": {"agree": 3, "disagree": 0}, "mean_difference": 7.53, "mean_absolute_difference_as_percent_of_the_mean_size": 30.1, "mean_absolute_difference_in_changes_between_members_as_percent_of_their_mean_size": 5.7}, "ωB97M-V in C-PCM against ωB97M-V": {"on_each_member's_sign": {"agree": 2, "disagree": 0, "too_close_to_tell": 1}, "on_each_pair's_order": {"agree": 3, "disagree": 0}, "mean_difference": 3.67, "mean_absolute_difference_as_percent_of_the_mean_size": 22.4, "mean_absolute_difference_in_changes_between_members_as_percent_of_their_mean_size": 25.4}}}]}